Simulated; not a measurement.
{"formula": "Fr4NpO5", "space_group": "I4", "property": "relaxed structure and formation energy", "method": {"name": "r²SCAN+U (U = 1 eV on Np)", "program": "dft", "known_error": "On 18 oxides and halides of Np and Pu in our tests, each left out of the fit of its elements' energies, it missed measured formation enthalpies by 0.04 eV per atom on average, but, partly against estimated enthalpies, it put some halides 0.05 to 0.27 too low."}, "notes": ["DFT took every step of the relaxation. No distortion of lower symmetry was looked for, except any that an order of spins or orbitals brings, so the crystal may be unstable against one.", "The values with spin–orbit coupling rest on a further run, with no atom moved and the spins started along c. All the others leave it out.", "The hull is built from a list of measured and predicted phases of these elements, in the same method. Most of those were relaxed by a learned potential and then loosely by DFT, which in a few left the potential's cell as it was.", "The energies of the metals with a U, and of O₂, F₂ and Cl₂, each have a shift that is fitted to measured formation enthalpies.", "A label such as O1 counts that element's sites, in the structure's order.", "The formation energy is relative to bcc Fr (a calculated form, as the solid has never been made), Np's fitted energy and O₂'s fitted energy.", "Nearly all the compounds of Fr from which the hull is built are copies of like elements' compounds, so a missing competing phase is likelier than usual.", "The moments on neptunium are the spins alone, without the orbital moment, which opposes the spin and is usually as large or larger. The real moments on neptunium, and their order, may be quite different, or they may vanish.", "Francium and neptunium have no stable isotopes, so this crystal is radioactive.", "The formation energy isn't corrected for spin–orbit coupling.", "In our tests on NpO₂ and PuO₂, the gap in r²SCAN+U was 0.9 to 1.4 eV too narrow (against the measured gaps in McCleskey et al., J. Appl. Phys. 113, 013515, 2013).", "With spin–orbit coupling a gap in r²SCAN+U is usually too narrow, so it needn't be nearer the real one than the gap without.", "r²SCAN+U can choose the wrong magnetic order, or give one to a crystal that really has none."], "caution": "Some of these results are doubtful; see the notes after them.", "values": {"formation_energy_eV_per_atom": -2.166, "energy_above_hull_meV_per_atom": 0, "band_gap_eV": 2.08, "gap_is_direct": false, "least_direct_gap_eV": 2.24, "density_g_per_cm3": 7.8, "volume_Å3_per_atom": 25.74, "magnetic_order": "ferromagnetic", "kind_of_order_is_decided_in_this_method": false, "net_moment_μB_per_formula_unit": 1.0, "band_gap_with_spin_orbit_eV": 1.75, "dimensions_of_bonding": 3, "is_polar": true, "nearest_neighbours_Å": {"Np–O": 2.0, "Fr–O": 3.02}, "neighbours": {"Fr": "6 O (5 at 3.02 to 3.15 and 1 at 3.87 Å) [4 more O at 4.58 to 4.68 Å]", "Np": "5 O (4 at 2.00 and 1 at 2.09 Å) [NpO₅ square pyramid]", "O1": "1 Np at 2.09 Å and 4 Fr at 3.02 Å", "O2": "1 Np at 2.00 Å and 5 Fr (4 at 3.04 to 3.15 and 1 at 3.87 Å)"}, "lowest_mixture_of_other_formulas": [{"formula": "Fr2NpO4", "space_group": "I4/mmm", "share_of_atoms": 0.7, "formation_energy_eV_per_atom": -2.589, "structure_is_by_analogy": true}, {"formula": "Fr2O", "space_group": "R-3m", "share_of_atoms": 0.3, "formation_energy_eV_per_atom": -1.107, "structure_is_by_analogy": true}], "energy_above_that_mixture_meV_per_atom": -21}, "structure": {"cell": {"a": 9.281, "c": 5.976}, "sites": [["Fr", "8c", 0.0991, 0.2987, 0], ["Np", "2a", 0, 0, 0.4764], ["O", "2a", 0, 0, 0.1273], ["O", "8c", 0.0731, 0.2024, 0.4964]], "relaxed_in": "r²SCAN+U (U = 1 eV on Np)", "before_relaxation": {"source": "a guess, made by putting other elements into another crystal's structure, with its cell estimated from like compounds, by learned potentials and a fit to DFT's volumes", "space_group": "I4", "cell": {"a": 9.282, "c": 5.989}, "sites": [["Fr", "8c", 0.0973, 0.3006, 0], ["Np", "2a", 0, 0, 0.4759], ["O", "2a", 0, 0, 0.1219], ["O", "8c", 0.0719, 0.2084, 0.4998]]}}, "notes_on_the_results": {"notes": ["Another state ties with parallel spins, which are shown by convention.", "The lowest orders that were compared lie within 1 meV per magnetic atom of each other, so in this method the crystal would order only below about 10 K, if at all, unless other pairs of spins couple more strongly.", "Another structure of this formula, one built by analogy with a form of Na₄NpO₅, in space group I4/m, lies 40 meV per atom above the crystal.", "The relaxed crystal is itself among the listed phases, one built by analogy with a form of Cs₄NpO₅.", "The magnetic order is undecided, since the lowest states are too close to rank with confidence.", "The gap depends on the order: in r²SCAN+U and on the same k-points, another state, with opposed spins and no net moment, has a gap that is 0.14 eV wider.", "Occupations of the f shells' natural orbitals, out of 1 for each spin, with U = 1 eV on Np: Np, majority 1.00, 0.44 × 2, 0.18, 0.17, 0.14 × 2 and minority 0.32 × 2, 0.16, 0.14, 0.13 × 2, 0.00. These 5f orbitals are found without spin–orbit coupling, which would mix them, so the real states are combinations of them.", "The electrons with a U may settle in several states, and this is the lowest that a search found in this cell.", "The band gap runs from the top of the valence bands at the zone-boundary point k = (0.5, 0.5, 0) in the minority spin to the bottom of the conduction bands at the zone-boundary point k = (0.5, 0, 0.5) in the other. The least direct gap within one spin lies at the zone-boundary point k = (0.5, 0, 0.5). Here k is in the reciprocal axes of the conventional cell."]}, "run_times": {"relaxation_and_ground_state": ["r²SCAN+U single point, 10 runs: from 23 s (10 atoms, 32 k-points, light settings) to 2.6 min (10 atoms, 160 k-points, spin-polarised) on 4 vCPUs (Intel Xeon), summing to 12 min.", "r²SCAN+U single point, 3 runs (spin-polarised): from 38 s (10 atoms, 32 k-points) to 2.5 min (20 atoms, 96 k-points) on 16 vCPUs (Intel Xeon), summing to 3.8 min.", "r²SCAN+U search for the lowest filling of the orbitals, 2 runs (10 atoms, 3×3×3 k-mesh, spin-polarised, light settings): 36 s to 3.0 min each on 4 vCPUs (Intel Xeon).", "r²SCAN+U relaxation (10 atoms, 32 k-points, spin-polarised, 7 steps): 3.9 min on 4 vCPUs (Intel Xeon).", "r²SCAN+U single point with band energies, 2 runs (10 atoms, 192 k-points, spin-polarised): 46 s (bands at 14 k-points) and 51 s (bands at 42 k-points) on 16 vCPUs (Intel Xeon).", "r²SCAN+U single point with band energies (10 atoms, 32 k-points, bands at 10 k-points, spin-polarised): 83 s on 4 vCPUs (Intel Xeon).", "r²SCAN+U+SOC single point with band energies, 2 runs (10 atoms, 32 k-points): 74 s (bands at 10 k-points) and 9.0 min (with a search for the band edges over many further k-points) on 16 vCPUs (Intel Xeon).", "Together these used 5.5 vCPU-hours."]}}